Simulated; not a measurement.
{"formula": "SrAmVO4", "space_group": "I4mm", "property": "relaxed structure and formation energy", "method": {"name": "r²SCAN+U (U = 1 eV on V)", "program": "dft", "known_error": "On oxides and halides with a U in our tests, it missed measured formation enthalpies by 0.03 eV per atom and volumes by 1% on average."}, "notes": ["DFT took every step of the relaxation. No distortion of lower symmetry was looked for, except any that an order of spins or orbitals brings, so the crystal may be unstable against one.", "The values with spin–orbit coupling rest on a further run, with no atom moved and the spins started along c. All the others leave it out. With Pa to Cm we haven't tested the coupling's effect on the formation energy against measurement, and it can differ much between functionals and between programs.", "The hull is built from a list of measured and predicted phases of these elements, in the same method. Most of those were relaxed by a learned potential and then loosely by DFT, which in a few left the potential's cell as it was.", "The energies of the metals with a U, and of O₂, F₂ and Cl₂, each have a shift that is fitted to measured formation enthalpies.", "The density takes Am's mass number as 243.", "The states at the Fermi level are averaged over about 0.1 eV.", "A label such as O1 counts that element's sites, in the structure's order.", "Nearly all the compounds of Am from which the hull is built are copies of like elements' compounds, so a missing competing phase is likelier than usual.", "A partly filled 5f shell has several states in r²SCAN, and a calculation can end in one that is up to 0.1 eV per atom above the lowest, with another gap and another ranking of the magnetic orders. In our tests against measurement, r²SCAN bound trivalent americium too weakly, by about 0.8 eV for each Am atom, and tetravalent by 0.4. So it can make americium divalent where it really isn't.", "The moments on americium are the spins alone, without the orbital moment. In trivalent americium, the usual kind, the orbital moment cancels the spin, so americium may really have no moment.", "Americium has no stable isotope, so this crystal is radioactive.", "r²SCAN puts the filled 5f levels of americium too high and the empty ones too low, which can close a gap, and then makes its magnetic order unreliable.", "r²SCAN+U can choose the wrong magnetic order, or give one to a crystal that really has none."], "caution": "Some of these results are doubtful; see the notes after them.", "values": {"formation_energy_eV_per_atom": -3.0, "energy_above_hull_meV_per_atom": 6, "band_gap_eV": 0.0, "states_at_fermi_level_per_eV_per_atom": 0.59, "unenhanced_sommerfeld_coefficient_mJ_per_K2_per_mol_of_atoms": 1.39, "density_g_per_cm3": 8.09, "volume_Å3_per_atom": 13.07, "magnetic_order": "ferromagnetic", "kind_of_order_is_decided_in_this_method": true, "net_moment_μB_per_formula_unit": 8.0, "formation_energy_with_spin_orbit_eV_per_atom": -3.011, "band_gap_with_spin_orbit_eV": 0.0, "states_at_fermi_level_with_spin_orbit_per_eV_per_atom": 0.6, "dimensions_of_bonding": 3, "is_polar": true, "nearest_neighbours_Å": {"V–O": 1.91, "Am–O": 2.35, "Sr–O": 2.41}, "neighbours": {"Sr": "9 O (1 at 2.41, 4 at 2.68 and 4 at 2.72 Å)", "Am": "9 O (1 at 2.35, 4 at 2.60 and 4 at 2.71 Å)", "V": "6 O (4 at 1.91, 1 at 2.06 and 1 at 2.09 Å) [VO₆ octahedron]", "O1": "1 V at 2.09 Å, 1 Am at 2.35 Å and 4 Sr at 2.72 Å", "O2": "1 V at 2.06 Å, 1 Sr at 2.41 Å and 4 Am at 2.71 Å", "O3": "2 V at 1.91 Å (175° apart), 2 Am at 2.60 Å and 2 Sr at 2.68 Å"}, "shortest_distances_of_other_pairs_Å": {"Sr–V": 3.24, "Am–V": 3.27, "Sr–Am": 3.64, "Sr–Sr": 3.82, "Am–Am": 3.82, "V–V": 3.82}, "lowest_mixture_of_other_formulas": [{"formula": "Sr3V2O6", "space_group": "R-3c", "share_of_atoms": 0.524, "formation_energy_eV_per_atom": -2.885, "structure_is_by_analogy": true}, {"formula": "Am2O3", "space_group": "Ia-3", "share_of_atoms": 0.238, "formation_energy_eV_per_atom": -3.304}, {"formula": "AmVO3", "space_group": "Pnma", "share_of_atoms": 0.238, "formation_energy_eV_per_atom": -2.972, "structure_is_by_analogy": true}], "energy_above_that_mixture_meV_per_atom": 6}, "structure": {"cell": {"a": 3.818, "c": 12.549}, "sites": [["Sr", "2a", 0, 0, 0], ["Am", "2a", 0, 0, 0.2901], ["V", "2a", 0, 0, 0.6433], ["O", "2a", 0, 0, 0.477], ["O", "2a", 0, 0, 0.8076], ["O", "4b", 0, 0.5, 0.1494]], "relaxed_in": "r²SCAN+U (U = 1 eV on V)", "before_relaxation": {"source": "a calculated one, made by putting other elements into a structure from the Materials Project or the Crystallography Open Database, with its cell estimated from like compounds, by learned potentials and a fit to DFT's volumes", "space_group": "I4mm", "cell": {"a": 3.845, "c": 12.45}, "sites": [["Sr", "2a", 0, 0, 0], ["Am", "2a", 0, 0, 0.2882], ["V", "2a", 0, 0, 0.6434], ["O", "2a", 0, 0, 0.4704], ["O", "2a", 0, 0, 0.8118], ["O", "4b", 0, 0.5, 0.1546]]}}, "notes_on_the_results": {"notes": ["Through its 9 O, Sr shares faces with 4 Sr, 1 Am and 4 V, edges with 4 Am, and corners with 4 Sr, 4 Am and 1 V. Through its 9 O, Am shares faces with 1 Sr, 4 Am and 4 V, edges with 4 Sr, and corners with 4 Sr, 4 Am and 1 V. Through its 6 O, V shares faces with 4 Sr and 4 Am, and corners with 1 Sr, 1 Am and 4 V (V–O–V 175°).", "The formation energy is relative to fcc Sr (ferromagnetic in r²SCAN, unlike the real metal; the moments lower that metal by about 8 meV per Sr atom), distorted double hcp Am (antiferromagnetic in r²SCAN, unlike the real metal), V's fitted energy and O₂'s fitted energy.", "Another structure of this formula, one built by analogy with a form of SrLaVO₄, in space group Aem2, lies 2 meV per atom below the crystal, which counts as a tie, and has nearly the same volume.", "The relaxed crystal is itself among the listed phases, one built by analogy with a form of SrNdVO₄.", "The V ions lie on a symmetry axis and, by a rough count from the net moment, may have their d level partly filled. Uniform strains that split it led to no clearly lower state, but no run started from a Jahn–Teller distortion that alternates from ion to ion. So r²SCAN+U could have missed a gap that needs such a distortion, or an order of the orbitals or charges.", "Occupations of the d shells' natural orbitals, out of 1 for each spin, with U = 1 eV on V: V, majority 0.78 × 2, 0.41, 0.29, 0.27 and minority 0.25, 0.24, 0.12, 0.10 × 2.", "The electrons with a U may settle in several states, and this is the lowest that a search found in this cell.", "The crystal comes out as a metal with its U, which suits insulators: a U favours moments, and an order of charges or orbitals that would open a gap can be missed."]}, "run_times": {"relaxation_and_ground_state": ["r²SCAN+U single point, 27 runs (spin-polarised): from 9 s (7 atoms, 75 k-points, light settings) to 1.7 min (7 atoms, 1,176 k-points) on 4 vCPUs, summing to 15 min.", "r²SCAN+U single point, 9 runs (spin-polarised): from 22 s (14 atoms, 144 k-points, light settings) to 4.3 min (14 atoms, 588 k-points) on 16 vCPUs, summing to 13 min.", "r²SCAN+U search for the lowest filling of the orbitals, 3 runs (spin-polarised, light settings): from 6 s (7 atoms, 32 k-points) to 1.8 min (14 atoms, 16 k-points) on 4 vCPUs, summing to 2.6 min.", "r²SCAN+U relaxation, 5 runs (spin-polarised): from 55 s (7 atoms, 400 k-points, 8 steps) to 5.5 min (14 atoms, 588 k-points, 7 steps) on 16 vCPUs (AMD EPYC), summing to 15 min.", "r²SCAN+U single point with band energies (7 atoms, 1,176 k-points, bands at 210 k-points, spin-polarised): 36 s on 16 vCPUs (AMD EPYC).", "r²SCAN+U single point with band energies (7 atoms, 1,176 k-points, bands at 10 k-points, spin-polarised): 82 s on 4 vCPUs (Intel Xeon).", "r²SCAN+U single point with density of states (7 atoms, 243 k-points, 1,944-point k-mesh for the density of states, spin-polarised): 13 s on 16 vCPUs (AMD EPYC).", "r²SCAN+U+SOC single point with density of states (7 atoms, 243 k-points, 1,944-point k-mesh for the density of states): 60 s on 16 vCPUs (AMD EPYC).", "Together these used 9.2 vCPU-hours."]}}